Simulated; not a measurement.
{"material": "amorphous SiO₂/largely crystalline HfO₂ with an oxide layer of 75% Ba and 25% Po", "family": "dipole layers between amorphous silica and largely crystalline hafnia", "design": {"dopant": "Ba", "codopant": "Po", "share": 25}, "added_cations_1e14_per_cm2": {"Ba": 5.44, "Po": 1.81}, "method": "Learned potentials made this structure. NEP89 quenched the two films, and PET-MAD relaxed them, and then, with every mass set to 25 u, melted the middle of the stack at 5000 K, held it at 3200 K for 4.5 ps, cooled it to 1400 K in 9 ps and then to 100 K, and relaxed it. r²SCAN at 500 eV (PAW, Γ point, dipole correction) then relaxed it for up to 12 steps, towards 0.12 eV/Å. Atoms tagged 0 stayed where the potentials put them, and those tagged 2 moved as one body. The undoped stacks' and crystalline oxides' values were calculated beforehand in the DFT code, with the same PAW files. A threshold shift is the vacuum step of a blank, which is the same stack with a layer of HfO₂, less this stack's.", "check_against_measurements": "This method missed its check: for six elements, differences between mean shifts were 0.32 V off, where 0.25 was allowed and predicting no change gives 0.44. That supports a large change's direction, and not its size. The other quantities are unchecked. No measured shift was compared for Ba. No measured shift was compared for Po.", "limits": "There is no silicon channel, gate metal or fixed charge, and the layer was put at the interface by hand. The potentials have no explicit long-range electrostatics. PET-MAD's energies favour large dipoles more than r²SCAN's do, so it probably exaggerates differences between layers. The slab's free faces can set its gap. The melt's height is fixed by an assumed volume for each oxide, which the added thickness mostly repeats.", "note": "This is one small glass. Its step scatters from glass to glass by 0.6 to 1.2 V, depending on the layer, so only the mean of many is a prediction. A state's shares are as the DFT code divides it among the atoms, and another division would give other shares.", "zero_of_the_shifts": "The blank only adds HfO₂ to HfO₂, which should shift nothing, yet its vacuum step lies 0.26 ± 0.05 V from that of the stack with no layer, for an unknown cause. So the zero of these shifts is unsure by about that much, and those from the blank were mostly more negative than the measured ones.", "threshold_shift_of_all_cells_V": {"mean": -1.208, "standard_error": 0.083, "cells": 128, "mean_from_the_stack_with_no_layer": -0.944}, "r2SCAN": {"vacuum_step_hafnia_less_silica_eV": -1.588, "slab_gap_eV": 3.369, "highest_filled_state_shares": {"O": 0.97, "Si": 0.01, "Hf": 0.01, "Ba": 0.01, "Po": 0.01}, "lowest_empty_state_shares": {"O": 0.43, "Si": 0.0, "Hf": 0.57, "Ba": 0.0, "Po": 0.0}, "threshold_shift_V": -0.236, "largest_force_left_eV_per_angstrom": 0.139, "dopants": {"Ba": {"effective_coordination_number": 5.97, "oxygen_bond_angstrom": 2.773, "share_of_its_oxygens_on_Si": 0.6, "share_of_its_oxygens_on_Hf": 0.43}, "Po": {"effective_coordination_number": 3.86, "oxygen_bond_angstrom": 2.104, "share_of_its_oxygens_on_Si": 0.56, "share_of_its_oxygens_on_Hf": 0.44}}, "Si_O_Si_bridges": 41, "oxygens_on_one_Si": 14, "O_O_bonds": 0}, "structure_from_the_learned_potentials": {"cell_angstrom": [10.5, 10.5, 30.0], "elements": "O Si O O O O O O Si Si O O O Si O O O Si O O Si O O O Si Si O Si Si Si Si O O O O O O Si Si O Si O Si O O O O O Si Si O O O Si O O O Si O O Si O Si O O Si Si O O O O O Hf O O O Hf O O O O O O O O O Hf O Hf O O O O O O O Hf O O O O O Hf O Hf O O O Hf O Hf Hf Hf O O O Hf O Hf Hf O O O Hf Hf O Hf O Hf O O Hf O O O Hf O Hf Hf Hf O Hf O O Ba O O Ba Po Ba O Ba O Po O O O O O O Ba Ba", "tags": "110000110001111101010001101100011000100010010101110001001001010101101000212111222211222212122122111221111212222212121111211221222122111112122111111111111111111111", "positions_angstrom": [[10.069, 3.92, 12.574], [0.708, 1.434, 9.597], [7.84, 9.416, 5.946], [8.157, 5.403, 7.735], [1.144, 0.239, 6.192], [3.814, 4.537, 5.933], [6.019, 7.685, 12.574], [6.59, 1.001, 10.101], [5.002, 1.686, 6.468], [2.759, 5.348, 6.896], [5.724, 2.92, 5.722], [2.725, 10.036, 12.9], [4.679, 9.601, 10.392], [9.418, 7.056, 15.747], [8.974, 8.606, 15.529], [7.859, 9.432, 13.202], [7.448, 3.324, 9.243], [10.346, 4.34, 11.08], [1.737, 1.59, 8.314], [0.59, 1.011, 13.275], [8.158, 5.497, 6.107], [0.932, 2.723, 5.994], [3.029, 6.828, 6.314], [9.11, 4.88, 10.173], [10.201, 7.348, 11.625], [9.995, 9.21, 8.998], [8.602, 7.198, 11.971], [4.29, 2.631, 13.639], [6.322, 9.556, 6.512], [4.019, 7.942, 6.93], [8.679, 4.283, 8.785], [5.177, 5.627, 10.335], [0.494, 5.911, 11.174], [1.177, 5.092, 6.794], [6.14, 9.698, 8.13], [0.122, 8.522, 5.949], [2.98, 2.174, 12.747], [4.744, 5.787, 8.792], [5.435, 4.437, 6.176], [9.903, 0.354, 9.047], [7.75, 9.484, 14.861], [5.652, 0.36, 5.851], [0.051, 3.935, 6.572], [5.141, 3.768, 12.69], [9.838, 3.474, 7.967], [4.923, 3.114, 10.227], [8.956, 8.503, 7.985], [1.562, 0.736, 10.808], [1.938, 0.922, 12.417], [6.11, 2.38, 9.388], [4.578, 7.365, 8.366], [5.369, 8.294, 6.098], [9.338, 4.465, 5.618], [7.383, 8.309, 12.029], [8.583, 6.984, 5.707], [2.973, 9.179, 6.839], [0.302, 2.904, 10.269], [1.333, 9.26, 6.796], [5.412, 1.902, 8.013], [3.063, 4.908, 11.581], [9.041, 8.372, 6.364], [7.288, 9.077, 10.583], [1.845, 1.586, 6.695], [0.652, 7.839, 12.799], [5.596, 4.886, 7.739], [4.482, 4.332, 11.232], [6.095, 9.931, 9.791], [3.397, 1.702, 6.285], [10.177, 8.44, 10.399], [3.217, 5.222, 8.478], [0.969, 8.95, 8.353], [6.674, 5.241, 5.478], [6.482, 7.721, 24.096], [8.842, 3.591, 18.243], [10.438, 5.983, 24.469], [4.145, 5.973, 20.843], [3.232, 4.067, 16.755], [7.974, 0.489, 19.479], [2.38, 9.479, 24.516], [5.185, 9.47, 24.465], [2.698, 4.224, 22.692], [10.479, 4.234, 22.506], [4.485, 3.962, 18.309], [2.419, 2.361, 17.621], [2.381, 5.973, 24.51], [7.954, 0.724, 22.705], [6.48, 0.722, 24.092], [7.626, 9.475, 24.522], [0.802, 4.816, 20.707], [10.485, 0.726, 22.509], [9.358, 5.578, 20.776], [10.43, 2.486, 24.46], [2.704, 0.724, 22.701], [1.601, 6.53, 20.755], [5.235, 7.716, 22.507], [7.957, 7.729, 22.711], [1.298, 8.535, 20.522], [5.806, 5.949, 15.86], [8.673, 6.07, 14.742], [5.228, 4.22, 22.5], [2.374, 2.478, 24.511], [10.279, 1.233, 18.088], [2.871, 1.53, 19.433], [9.846, 9.37, 20.709], [0.348, 3.124, 17.917], [10.487, 7.74, 22.516], [6.674, 5.452, 19.871], [7.951, 4.23, 22.699], [3.819, 5.973, 22.983], [7.622, 2.475, 24.511], [9.069, 5.979, 22.995], [1.231, 4.227, 24.089], [9.974, 0.84, 20.009], [5.234, 0.717, 22.504], [0.62, 5.042, 18.747], [5.184, 5.966, 24.461], [4.824, 7.829, 20.236], [7.282, 3.57, 14.802], [1.054, 6.472, 17.449], [4.6, 7.537, 16.306], [5.179, 2.474, 24.458], [8.044, 0.498, 15.252], [3.374, 9.04, 20.773], [1.236, 7.729, 24.099], [1.231, 0.728, 24.094], [3.748, 2.67, 20.853], [3.82, 9.474, 22.988], [7.626, 5.972, 24.52], [9.064, 2.479, 22.986], [6.28, 9.145, 20.553], [10.436, 9.487, 24.48], [3.815, 2.474, 22.981], [1.128, 2.854, 19.862], [9.409, 6.666, 17.313], [4.751, 0.787, 19.148], [8.132, 4.058, 20.001], [1.521, 0.141, 19.961], [6.476, 4.223, 24.088], [6.251, 0.662, 20.41], [9.073, 9.479, 23.0], [2.705, 7.726, 22.704], [5.04, 4.261, 20.203], [9.191, 2.53, 20.922], [1.118, 8.075, 18.614], [8.204, 7.878, 19.248], [6.523, 2.802, 20.31], [3.049, 6.193, 16.846], [3.079, 7.887, 11.045], [4.632, 9.459, 13.902], [1.599, 5.332, 13.683], [6.346, 8.818, 15.395], [1.05, 9.615, 14.939], [0.554, 7.057, 15.542], [6.789, 5.383, 14.176], [3.776, 3.552, 14.933], [1.216, 4.33, 16.431], [5.032, 7.771, 18.276], [3.816, 9.471, 15.828], [5.161, 1.41, 14.169], [3.863, 7.534, 14.268], [6.797, 2.009, 16.787], [8.57, 1.811, 12.984]]}, "structure_after_r2SCAN": {"cell_angstrom": [10.5, 10.5, 30.0], "elements": "O Si O O O O O O Si Si O O O Si O O O Si O O Si O O O Si Si O Si Si Si Si O O O O O O Si Si O Si O Si O O O O O Si Si O O O Si O O O Si O O Si O Si O O Si Si O O O O O Hf O O O Hf O O O O O O O O O Hf O Hf O O O O O O O Hf O O O O O Hf O Hf O O O Hf O Hf Hf Hf O O O Hf O Hf Hf O O O Hf Hf O Hf O Hf O O Hf O O O Hf O Hf Hf Hf O Hf O O Ba O O Ba Po Ba O Ba O Po O O O O O O Ba Ba", "tags": "110000110001111101010001101100011000100010010101110001001001010101101000212111222211222212122122111221111212222212121111211221222122111112122111111111111111111111", "positions_angstrom": [[10.112, 3.918, 12.546], [0.704, 1.419, 9.578], [7.84, 9.416, 5.946], [8.157, 5.403, 7.735], [1.144, 0.239, 6.192], [3.814, 4.537, 5.933], [6.145, 7.666, 12.452], [6.63, 0.982, 10.078], [5.002, 1.686, 6.468], [2.759, 5.348, 6.896], [5.724, 2.92, 5.722], [2.788, 9.968, 12.735], [4.785, 9.538, 10.471], [9.518, 6.88, 15.599], [8.985, 8.435, 15.594], [8.074, 9.3, 13.132], [7.448, 3.324, 9.243], [10.376, 4.312, 11.049], [1.737, 1.59, 8.314], [0.716, 0.983, 13.254], [8.158, 5.497, 6.107], [0.932, 2.723, 5.994], [3.029, 6.828, 6.314], [9.111, 4.853, 10.18], [10.253, 7.278, 11.554], [9.995, 9.21, 8.998], [8.658, 7.084, 11.842], [4.502, 2.478, 13.399], [6.322, 9.556, 6.512], [4.019, 7.942, 6.93], [8.679, 4.283, 8.785], [5.199, 5.604, 10.316], [0.548, 5.875, 11.054], [1.177, 5.092, 6.794], [6.14, 9.698, 8.13], [0.122, 8.522, 5.949], [3.103, 2.094, 12.612], [4.744, 5.787, 8.792], [5.435, 4.437, 6.176], [9.903, 0.354, 9.047], [7.84, 9.33, 14.779], [5.652, 0.36, 5.851], [0.051, 3.935, 6.572], [5.174, 3.798, 12.558], [9.838, 3.474, 7.967], [4.924, 3.067, 10.165], [8.956, 8.503, 7.985], [1.573, 0.684, 10.749], [2.02, 0.878, 12.338], [6.136, 2.355, 9.368], [4.578, 7.365, 8.366], [5.369, 8.294, 6.098], [9.338, 4.465, 5.618], [7.519, 8.262, 11.934], [8.583, 6.984, 5.707], [2.973, 9.179, 6.839], [0.306, 2.875, 10.25], [1.333, 9.26, 6.796], [5.412, 1.902, 8.013], [3.01, 4.788, 11.382], [9.041, 8.372, 6.364], [7.415, 9.083, 10.515], [1.845, 1.586, 6.695], [0.707, 7.792, 12.705], [5.596, 4.886, 7.739], [4.471, 4.298, 11.124], [6.161, 9.909, 9.788], [3.397, 1.702, 6.285], [10.226, 8.432, 10.38], [3.217, 5.222, 8.478], [0.969, 8.95, 8.353], [6.674, 5.241, 5.478], [6.801, 7.652, 23.66], [9.215, 3.496, 17.851], [10.757, 5.914, 24.033], [4.448, 5.904, 20.43], [3.458, 4.007, 16.453], [8.273, 0.426, 19.044], [2.699, 9.41, 24.08], [5.504, 9.401, 24.03], [3.018, 4.154, 22.256], [10.798, 4.166, 22.07], [4.812, 3.939, 17.91], [2.748, 2.271, 17.333], [2.7, 5.904, 24.074], [8.274, 0.656, 22.269], [6.8, 0.653, 23.656], [7.946, 9.406, 24.086], [1.194, 4.677, 20.298], [10.805, 0.657, 22.073], [9.773, 5.456, 20.294], [10.75, 2.417, 24.024], [3.024, 0.655, 22.265], [1.901, 6.438, 20.308], [5.555, 7.647, 22.072], [8.276, 7.66, 22.276], [1.534, 8.458, 20.17], [5.779, 5.776, 15.417], [8.714, 5.993, 14.57], [5.547, 4.152, 22.064], [2.694, 2.409, 24.075], [10.622, 1.035, 17.632], [3.157, 1.394, 19.087], [10.095, 9.331, 20.353], [0.65, 2.938, 17.446], [10.806, 7.671, 22.08], [6.994, 5.394, 19.464], [8.27, 4.161, 22.263], [4.138, 5.904, 22.547], [7.941, 2.406, 24.075], [9.388, 5.91, 22.56], [1.55, 4.158, 23.653], [10.308, 0.801, 19.595], [5.553, 0.648, 22.069], [1.306, 4.759, 18.311], [5.503, 5.897, 24.025], [5.122, 7.761, 19.83], [7.403, 3.48, 14.526], [1.247, 6.397, 17.197], [4.727, 7.465, 15.95], [5.499, 2.405, 24.022], [8.088, 0.341, 15.198], [3.671, 8.962, 20.357], [1.556, 7.66, 23.663], [1.551, 0.658, 23.658], [4.018, 2.627, 20.428], [4.14, 9.405, 22.552], [7.946, 5.903, 24.084], [9.384, 2.41, 22.55], [6.565, 9.101, 20.124], [10.756, 9.418, 24.044], [4.134, 2.406, 22.546], [1.316, 2.581, 19.512], [9.619, 6.352, 17.13], [5.074, 0.742, 18.742], [8.471, 4.028, 19.569], [1.803, -0.018, 19.57], [6.796, 4.154, 23.652], [6.576, 0.619, 20.006], [9.392, 9.41, 22.564], [3.024, 7.657, 22.268], [5.374, 4.211, 19.784], [9.44, 2.454, 20.512], [1.208, 8.04, 18.263], [8.479, 8.115, 18.67], [6.833, 2.746, 19.855], [3.165, 6.129, 16.478], [2.863, 7.979, 10.799], [4.712, 9.294, 13.535], [1.775, 5.323, 13.527], [6.419, 8.624, 15.138], [1.184, 9.553, 14.874], [0.635, 6.98, 15.329], [6.93, 5.258, 13.857], [4.126, 3.23, 14.814], [1.439, 4.071, 15.931], [5.233, 7.668, 17.874], [3.9, 9.332, 15.509], [5.474, 1.245, 13.617], [3.869, 7.438, 13.848], [6.863, 2.04, 16.587], [8.653, 1.698, 12.935]]}, "run_times": ["melt and quench of 2 cells with the learned potential PET-MAD, 64 runs (162 atoms): 1,970 to 12,846 s each on 4 vCPUs (AMD EPYC, Intel Xeon).", "r²SCAN relaxation, 128 runs (162 atoms): 371 to 2,532 s each on 16 vCPUs (AMD EPYC, Intel Xeon).", "HSE06 single point, 4 runs (162 atoms): 584 to 1,464 s each on 16 vCPUs (AMD EPYC, Intel Xeon)."]}